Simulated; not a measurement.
{"formula": "Cu6Au5Ge", "space_group": "Immm", "property": "Mössbauer parameters", "of": {"nucleus": "197Au"}, "method": {"name": "r²SCAN", "program": "dft", "known_error": "Those of linear gold(I) were 11 to 38% too small, and those of square-planar gold(III) up to 1.9 mm/s off, most of all where the measured one is near zero."}, "notes": ["Spin–orbit coupling is left out, which can move the gradients at and beside Au. In our tests it moved some heavy elements' by next to nothing, and Bi's in Bi₂Se₃ by over half.", "Where the asymmetry is near 1, the signs and Vzz's axis say little."], "caution": "Some of these results are doubtful; see the notes after them.", "values": {"sites": {"Au1": {"isomer_shift_mm_per_s": null, "quadrupole_splitting_mm_per_s": -0.51, "Vzz_1e21_V_per_m2": -4.23, "asymmetry": 0.96, "Vzz_axis": "along c"}, "Au2": {"isomer_shift_mm_per_s": null, "quadrupole_splitting_mm_per_s": 0.11}, "Au3": {"isomer_shift_mm_per_s": null, "quadrupole_splitting_mm_per_s": 0.32, "Vzz_1e21_V_per_m2": 2.96, "asymmetry": 0.33, "Vzz_axis": "along c"}}}, "structure": {"cell": {"a": 4.363, "b": 6.048, "c": 13.078}, "sites": [["Cu", "4g", 0, 0.2787, 0], ["Cu", "8l", 0, 0.234, 0.3412], ["Au", "2b", 0, 0.5, 0.5], ["Au", "4i", 0, 0, 0.1615], ["Au", "4j", 0.5, 0, 0.3181], ["Ge", "2c", 0.5, 0.5, 0]], "relaxed_in": "r²SCAN", "starting_structure": "a calculated one from the Alexandria database"}, "ground_state": {"method": "r²SCAN", "program": "dft", "energy_above_hull_meV_per_atom": 34, "magnetic_order": "none"}, "notes_on_the_results": {"notes": ["The parameters are for atoms at rest. Velocities are for the γ ray of 77.3 keV. The splitting has the sign of eQVzz, for the ground level's tabulated quadrupole moment Q of +547 mb (Stone, IAEA, INDC(NDS)-0833, 2021). A site's number counts its element's sites in the structure's order.", "At Au1 the isomer shift comes out as +1.30 mm/s.", "At Au1, a coarser mesh of k-points changes the quadrupole splitting by 0.06 mm/s.", "At Au2 the isomer shift comes out as +0.75 mm/s.", "At Au2, a coarser mesh of k-points changes the quadrupole splitting by 0.05 mm/s.", "So its gradient, in 10²¹ V/m², isn't given as a value: Vzz = +1.06 along b and η = 0.15.", "At Au3 the isomer shift comes out as +1.63 mm/s.", "At Au3, a coarser mesh of k-points changes the quadrupole splitting by 0.05 mm/s.", "By Löwdin's projections in the DFT code, Au1's d orbitals hold 9.75 electrons, and dxy + dx²−y² − (dxz + dyz)/2 − dz² is −0.01, with z along the axis of Vzz; Au2's d orbitals hold 9.78 electrons, and dxy + dx²−y² − (dxz + dyz)/2 − dz² is 0.00, with z along the axis of Vzz; Au3's d orbitals hold 9.76 electrons, and dxy + dx²−y² − (dxz + dyz)/2 − dz² is 0.00, with z along the axis of Vzz. These counts move charge from anions to cations, so they compare only between sites with like neighbours, and to about 0.03 electron. A positive imbalance makes Vzz more positive, but uneven p orbitals, which aren't counted, often outweigh it.", "The isomer shift is against a source in Pt, from the density at the nucleus by a straight line that is fitted to the measured shifts of 12 sites. It misses those by nearly a fifth of their range, so the shift isn't given as a value."]}, "run_times": {"this_property": ["r²SCAN single point with electric field gradients (12 atoms, 1,125 k-points): 88 s on 4 vCPUs (Intel Xeon).", "r²SCAN single point with electric field gradients on a coarser k-mesh as a check (12 atoms, 540 k-points): 39 s on 4 vCPUs (Intel Xeon).", "r²SCAN single point (12 atoms, 480 k-points): 96 s on 4 vCPUs (Intel Xeon).", "Together these used 15 vCPU-minutes."]}}